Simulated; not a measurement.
{"formula": "Mg4PdAl", "space_group": "I422", "property": "Bader charges", "method": {"name": "r²SCAN, with Bader's analysis of the density", "program": "our DFT code", "known_error": "In our tests on over 100 crystals, our DFT code's and VASP's mean charges of an element differed by 0.01 e in the median, and by about 0.3 e at most, in perchlorates, where our DFT code's match a calculation with all the electrons."}, "notes": ["A Bader charge is not an oxidation state: in a salt it's usually smaller, and in an alloy it also counts how the atoms share the space.", "Our own script averages the atoms' charges, and gives any maximum of the density on a bond between two like atoms of a non-metal or metalloid to those atoms.", "Electrons between the atoms, as in an electride, count as an atom's unless the density has a maximum there."], "values": {"mean_charges_e": {"Mg": 1.22, "Pd": -3.36, "Al": -1.52}, "mean_basin_volumes_Å3": {"Mg": 10.3, "Pd": 42.2, "Al": 33.8}}, "structure": {"cell": {"a": 6.726, "c": 5.185}, "sites": [["Mg", "8j", 0.3383, 0.8383, 0.25], ["Pd", "2a", 0, 0, 0], ["Al", "2b", 0, 0, 0.5]], "relaxed_in": "r²SCAN", "starting_structure": "a calculated one from the Alexandria database"}, "ground_state": {"method": "r²SCAN", "program": "our DFT code", "energy_above_hull_meV_per_atom": 37, "magnetic_order": "none"}, "run_times": {"this_property": ["Our DFT code, r²SCAN single point with Bader charges (6 atoms, 768 k-points): 16 s on 4 vCPUs (AMD EPYC)."]}}